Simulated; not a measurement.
{"formula": "GdBO3", "space_group": "C2/c", "property": "Mössbauer parameters", "of": {"nucleus": "155Gd"}, "method": {"name": "r²SCAN", "program": "dft", "known_error": "In our tests its isomer shifts missed 17 measured ones by 0.02 mm/s on average, of a range of 0.7."}, "notes": ["The parameters are for atoms at rest. Velocities are for the γ ray of 86.5 keV. The coupling is eQVzz, for the ground level's tabulated quadrupole moment Q of +1270 mb (Stone, IAEA, INDC(NDS)-0833, 2021). A site's number counts its element's sites in the structure's order.", "The isomer shift is against a source in SmPd₃, from the density at the nucleus by a straight line that is fitted to the measured shifts of 17 sites. Thirteen of those sites are in closely related silicides, and none is in an oxide. In our tests on three metals, Vzz was 0.4 to 1.6 times the measured one.", "Spin–orbit coupling is left out, which can move the gradients at and beside Gd. In our tests it moved some heavy elements' by next to nothing, and Bi's in Bi₂Se₃ by over half.", "The gradients are those of the magnetic state, whose order, uneven filling of the orbitals or slight distortion can give a site a gradient or an asymmetry that the structure's symmetry forbids.", "The remaining notes are on the crystal's structure and ground state.", "The gap in r²SCAN is typically 20 to 30% too narrow, by our tests.", "r²SCAN can choose the wrong magnetic order, or give one to a crystal that really has none."], "caution": "The crystal's structure or ground state is in some doubt; see the notes after the results.", "structure": {"cell": {"a": 11.48, "b": 6.638, "c": 9.675, "beta": 112.89}, "sites": [["Gd", "4c", 0.25, 0.25, 0], ["Gd", "8f", 0.0858, 0.2433, 0.4993], ["B", "4e", 0, 0.8208, 0.25], ["B", "8f", 0.1185, 0.4637, 0.247], ["O", "4e", 0, 0.3692, 0.25], ["O", "8f", 0.0475, 0.0691, 0.8898], ["O", "8f", 0.1062, 0.3105, 0.7479], ["O", "8f", 0.1257, 0.409, 0.1058], ["O", "8f", 0.2205, 0.409, 0.3868]], "relaxed_in": "r²SCAN", "starting_structure": "a calculated one from the Materials Project"}, "values": {"sites": {"Gd1": {"isomer_shift_mm_per_s": 0.57, "quadrupole_coupling_mm_per_s": 4.43, "Vzz_1e21_V_per_m2": 10.1, "asymmetry": 0.76, "Vzz_axis": "at 89° to its shortest bond (to O)"}, "Gd2": {"isomer_shift_mm_per_s": 0.56, "quadrupole_coupling_mm_per_s": 2.8, "Vzz_1e21_V_per_m2": 6.37, "asymmetry": 0.31, "Vzz_axis": "at 65° to its shortest bond (to O)"}}, "mean_isomer_shift_mm_per_s": 0.57}, "ground_state": {"method": "r²SCAN", "program": "dft", "energy_above_hull_meV_per_atom": 0, "magnetic_order": "antiferromagnetic", "kind_of_order_is_decided_in_this_method": false}, "notes_on_the_results": {"notes": ["No hyperfine field is given, since in our tests at Eu and Gd its contact part was 3 to 8 times the whole measured field.", "The remaining notes are on the crystal's structure and ground state.", "The magnetic order is undecided, since the lowest states are too close to rank with confidence.", "The gap depends on the order: in r²SCAN and on the same k-points, another state, with a net moment of 2.3 μB per formula unit, has a gap that is 0.08 eV narrower."]}, "run_times": {"this_property": ["r²SCAN single point with electric field gradients (30 atoms, 144 k-points, spin-polarised): 3.6 min on 16 vCPUs (AMD EPYC)."]}}